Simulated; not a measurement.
{"title": "The residual resistivity of HfAl (CrB type) with a long-range order of 0.75", "composition, at.%": {"Hf": 50.0, "Al": 50.0}, "the perfect crystal": "HfAl (CrB type), Cmcm (63)", "series": ["The residual resistivity of HfAl (CrB type) as it loses its order", "The residual resistivity of aluminides with a long-range order of about 0.75"], "method": "The Kubo–Greenwood formula, summed by our own script on the levels and velocities of plane-wave PAW DFT in VASP 6.6.1, in r²SCAN, PBEsol and LDA, all on structures that PBEsol relaxed at 400 eV on 2×2×2 k-points. Each method has one self-consistent run on each cell, on 8 other inequivalent k-points, at 400 eV, with a Gaussian smearing of 0.1 eV and the PBE PAW datasets Al and Hf_pv. The runs have no spin, and no moments were tried. A periodic cell conducts perfectly by itself, so each one's conductivity, as a mean over directions, was summed with an added scattering rate η of 0.1 to 0.5 eV (a Lorentzian's half width), and fitted to 1/(ρ + aη) + cη. The result is the cells' mean ρ, and the extrapolation is our own. The atoms are at rest, so it leaves out phonons, as well as grain boundaries, surfaces, spin–orbit coupling and localisation beyond the cell.", "structures found by": "Three supercells of different shapes each had 96 Hf and 96 Al sites. In each, 12 random atoms of each element swapped places. The long-range order is 1 less the shares of each element's sites that hold the other, so that 0 is random. Each cell was shaken and relaxed on the learned potential PET-MAD, and PBEsol then relaxed its atoms and its cell. The disorder is frozen in, and wasn't annealed. We didn't calculate whether the crystal would hold so much, or would hold it in this form, so a real film may instead have other defects, clusters or a second phase.", "our tests": "We compared about 680 of our results with about 3 defects for each 100 sites, in PBEsol, with the dilute limit by another method and program, which they needn't match exactly. In hosts with ample carriers, about 530 defects with no spin gave a median of 0.99 times that limit, with four fifths between 0.78 and 1.22 times, and all between 0.3 and 2.5. Another 70 weak scatterers, whose limit is under 5 µΩ·cm, gave 0.8 to 2.3 times, and 34 that were run with spin 0.2 to 1.9. In semimetals and other hosts with few carriers, 46 gave 0.1 to 3.3 times. That leaves out the cases that we call unresolved and ten whose guests lay in another place, and no larger amount was compared. The functionals share these errors, so their spread is no bound on them.", "lab check": "This method narrowly passed its lab check on crystals. r²SCAN (or PBEsol, for three with moments) was off by a factor of 1.32 on average, where our limit for passing is 1.35, against the measured residual resistivities of 21 crystals with 2 to 26% of vacancies or solutes. It gave 0.6 to 1.3 times the measured value, but 3.5 times for one nitride whose perfect crystal is unstable. It put in the right order all ten pairs that differ only in amount, and whose measured values differ by over 20%. None had interstitials or exchanged atoms, and none was of NiAl, TiN, Ru, Mo, Rh or Ir.", "doubts": ["Some of these results are doubtful; see the notes after them."], "results": {"r²SCAN": {"the residual resistivity, in µΩ·cm": 162, "the same from each cell alone, µΩ·cm": [165, 168, 152], "the same from η of 0.2 to 0.6 eV, µΩ·cm": 162, "the same for the perfect crystal, which should give zero, µΩ·cm": 2.0, "states at the Fermi level, per eV and atom": 0.58, "the perfect crystal's states there": 0.48, "energy over the perfect crystal, eV per atom": 0.134}, "PBEsol": {"the residual resistivity, in µΩ·cm": 156, "the same from each cell alone, µΩ·cm": [158, 161, 149], "the same from η of 0.2 to 0.6 eV, µΩ·cm": 155, "the same for the perfect crystal, which should give zero, µΩ·cm": 2.5, "states at the Fermi level, per eV and atom": 0.66, "the perfect crystal's states there": 0.53, "energy over the perfect crystal, eV per atom": 0.113}, "LDA": {"the residual resistivity, in µΩ·cm": 154, "the same from each cell alone, µΩ·cm": [156, 159, 149], "the same from η of 0.2 to 0.6 eV, µΩ·cm": 154, "the same for the perfect crystal, which should give zero, µΩ·cm": 2.7, "states at the Fermi level, per eV and atom": 0.67, "the perfect crystal's states there": 0.55, "energy over the perfect crystal, eV per atom": 0.111}}, "the methods' range, as % of their mean": 5, "each element's rough share of the states at the Fermi level within the atoms' spheres, in r²SCAN, %": {"Hf": 92, "Al": 8}, "the relaxed cells, in PBEsol": {"density, g/cm³": 9.15, "the perfect crystal's density, g/cm³": 9.23, "swelling over the perfect crystal with as many sites, % by volume (unsure by 0.5 points or more)": 0.9, "the largest principal strain of any cell against the perfect crystal, at equal volumes, % (unsure by up to 2 points)": 4.2, "rms move of the atoms from their sites, Å": 0.18, "shortest and typical distance from an atom of the first element to the nearest of the second, Å": {"Al–Al": [2.56, 2.65], "Al–Hf": [2.7, 2.84], "Hf–Hf": [2.72, 3.0]}}, "the first cell": {"vectors, Å": [[-6.182, 10.859, 8.806], [6.199, 10.902, -8.849], [-12.404, 0.006, -8.845]], "atoms, Å": [["Al", -7.68, 18.42, -7.65], ["Al", -13.64, 10.2, 1.07], ["Al", -7.44, 0.76, -5.54], ["Al", -12.29, 15.53, -3.39], ["Al", -6.28, 6.15, -9.99], ["Al", -12.45, 4.76, -3.42], ["Al", -10.82, 10.16, -3.37], ["Al", -11.05, 11.67, -1.16], ["Al", -10.8, 11.59, 3.44], ["Al", -9.19, 15.51, -7.8], ["Al", -9.16, 17.04, -5.55], ["Al", -9.36, 15.47, -3.4], ["Al", -9.07, 16.99, -1.18], ["Al", -9.31, 6.17, -5.49], ["Al", -9.36, 4.71, -3.32], ["Al", -9.54, 6.2, -1.14], ["Al", -7.84, 11.55, -5.51], ["Al", -7.71, 10.08, -3.34], ["Al", -7.53, 11.57, -1.18], ["Al", -7.7, 10.02, 1.01], ["Al", -7.82, 10.14, 5.64], ["Al", -1.44, 0.74, -0.97], ["Al", -6.31, 15.46, -7.68], ["Al", -6.38, 17.01, -5.45], ["Al", -6.15, 15.46, -3.3], ["Al", -6.29, 17.06, -1.16], ["Al", -6.19, 12.91, 1.05], ["Al", -6.24, 15.59, 1.02], ["Al", -0.16, 6.15, -5.59], ["Al", -12.35, 12.85, 1.02], ["Al", -6.25, 4.68, -7.76], ["Al", -6.1, 6.18, -5.52], ["Al", -6.09, 4.67, -3.36], ["Al", -6.03, 6.17, -1.15], ["Al", -6.34, 4.71, 1.12], ["Al", -0.21, 17.13, -5.54], ["Al", -4.79, 11.69, -9.9], ["Al", -4.63, 10.06, -7.77], ["Al", -4.39, 11.61, -5.56], ["Al", -4.52, 10.17, -3.31], ["Al", -4.72, 11.67, -1.1], ["Al", -4.95, 10.18, 1.19], ["Al", -4.78, 11.64, 3.34], ["Al", -4.49, 10.11, 5.58], ["Al", -3.2, 12.97, -7.74], ["Al", -3.02, 15.63, -7.75], ["Al", -3.03, 17.04, -5.52], ["Al", -3.01, 15.62, -3.27], ["Al", -3.12, 17.11, -1.03], ["Al", -3.18, 15.59, 1.17], ["Al", -3.11, 17.16, 3.24], ["Al", -4.56, 20.94, -3.23], ["Al", 1.49, 11.61, -9.87], ["Al", -3.02, 4.67, -7.81], ["Al", -3.04, 6.09, -5.63], ["Al", -3.13, 4.65, -3.33], ["Al", -3.18, 4.69, 1.12], ["Al", -3.16, 6.11, 3.31], ["Al", -7.72, 18.4, -3.33], ["Al", -1.56, 10.2, -12.17], ["Al", -1.57, 7.46, -7.79], ["Al", -1.57, 14.38, -5.55], ["Al", -1.67, 10.19, -7.73], ["Al", -1.53, 11.67, -5.57], ["Al", -1.55, 7.3, -3.51], ["Al", -1.5, 10.18, 1.19], ["Al", -13.95, 11.66, -5.54], ["Al", -13.96, 10.14, -3.39], ["Al", -13.94, 11.59, -1.19], ["Al", 0.02, 12.88, -3.33], ["Al", -0.21, 15.58, -3.35], ["Al", 0.09, 17.03, -1.12], ["Al", -12.08, 15.5, -7.75], ["Al", -12.13, 16.97, -5.59], ["Al", -0.23, 4.73, -3.34], ["Al", -0.07, 6.21, -1.15], ["Al", -12.4, 2.24, -7.78], ["Al", -12.29, 4.83, -7.79], ["Al", -12.32, 6.23, -5.62], ["Al", 1.48, 10.16, -7.71], ["Al", 1.35, 11.66, -5.53], ["Al", 1.37, 10.12, -3.36], ["Al", -10.93, 11.64, -10.0], ["Al", -10.78, 14.18, -5.53], ["Al", -10.77, 10.14, -7.77], ["Al", -10.76, 11.55, -5.55], ["Al", -9.09, 15.46, -12.23], ["Al", -9.39, 17.04, -10.14], ["Al", -10.74, 20.89, -7.84], ["Al", -9.21, 4.8, -12.3], ["Al", -9.17, 6.31, -10.11], ["Al", 4.86, 10.14, -7.68], ["Al", -7.84, 11.7, -14.4], ["Al", -7.78, 14.3, -9.96], ["Al", -7.64, 10.18, -12.28], ["Al", -7.72, 11.62, -10.03], ["Hf", -7.73, 3.61, -5.51], ["Hf", -12.38, 12.69, -3.45], ["Hf", -6.21, 9.0, -10.04], ["Hf", -6.27, 12.85, -12.19], ["Hf", -12.32, 9.04, -1.19], ["Hf", -6.59, 17.08, -9.91], ["Hf", -10.94, 7.28, -3.36], ["Hf", -10.79, 14.56, -1.12], ["Hf", -4.76, 18.0, -7.65], ["Hf", -4.57, 3.56, -5.63], ["Hf", -10.66, 10.09, 1.15], ["Hf", -9.26, 12.68, -7.78], ["Hf", -9.19, 20.02, -5.66], ["Hf", -9.28, 12.62, -3.25], ["Hf", -3.09, 8.98, -9.95], ["Hf", -9.17, 1.73, -7.58], ["Hf", -9.27, 9.0, -5.47], ["Hf", -9.28, 4.67, -7.84], ["Hf", -3.15, 12.74, -12.38], ["Hf", -9.27, 9.1, -1.24], ["Hf", -7.72, 7.17, -7.65], ["Hf", -7.76, 14.37, -5.46], ["Hf", -7.75, 10.0, -7.81], ["Hf", -7.72, 7.17, -3.25], ["Hf", -7.72, 14.38, -1.19], ["Hf", -7.84, 7.23, 0.88], ["Hf", -7.78, 14.43, 3.17], ["Hf", -7.81, 11.62, 3.23], ["Hf", -1.57, 18.19, -3.16], ["Hf", -1.53, 3.57, -0.98], ["Hf", -6.21, 12.61, -7.56], ["Hf", -6.11, 19.89, -5.45], ["Hf", -6.11, 12.6, -3.51], ["Hf", -0.07, 9.14, -9.89], ["Hf", -0.07, 9.04, -5.64], ["Hf", -6.11, 9.13, -5.48], ["Hf", -6.19, 1.79, -3.17], ["Hf", -6.11, 8.97, -1.24], ["Hf", -0.11, 12.74, -7.81], ["Hf", -6.24, 9.06, 3.54], ["Hf", -10.7, 18.06, -3.27], ["Hf", -4.72, 14.52, -9.95], ["Hf", -4.63, 10.12, -12.17], ["Hf", -4.6, 7.18, -7.85], ["Hf", -4.59, 14.53, -5.55], ["Hf", -4.51, 7.33, -3.42], ["Hf", -4.59, 14.51, -1.08], ["Hf", -4.73, 7.26, 1.2], ["Hf", -4.74, 14.52, 3.33], ["Hf", 1.48, 18.06, -3.44], ["Hf", -10.85, 3.85, -10.22], ["Hf", -17.03, 11.81, -1.03], ["Hf", -9.26, 8.94, 3.43], ["Hf", -3.05, 12.82, -3.3], ["Hf", -3.06, 19.99, -0.94], ["Hf", -3.17, 12.67, 1.18], ["Hf", 3.06, 9.18, -5.55], ["Hf", -4.68, 18.05, -3.32], ["Hf", -4.69, 3.57, -1.02], ["Hf", -9.24, 12.66, 0.83], ["Hf", -3.08, 8.95, -5.6], ["Hf", -3.11, 1.8, -3.09], ["Hf", -3.16, 9.23, -0.8], ["Hf", -2.98, 6.36, -1.16], ["Hf", 3.04, 12.66, -7.71], ["Hf", -3.18, 9.08, 3.24], ["Hf", -7.76, 3.81, -1.2], ["Hf", -1.89, 11.76, -9.95], ["Hf", -1.54, 14.67, -0.91], ["Hf", -1.58, 10.09, -3.32], ["Hf", -1.49, 11.78, -1.12], ["Hf", -1.61, 7.25, 1.21], ["Hf", -13.83, 14.58, -5.64], ["Hf", -13.97, 7.3, -3.53], ["Hf", -13.96, 14.4, -1.27], ["Hf", 0.1, 19.89, -1.16], ["Hf", -12.35, 12.68, -7.66], ["Hf", -6.1, 8.92, -14.46], ["Hf", -6.23, 12.66, 5.54], ["Hf", -0.08, 9.0, -1.0], ["Hf", -12.35, 9.1, -5.55], ["Hf", 1.44, 7.31, -7.72], ["Hf", 1.43, 14.51, -5.51], ["Hf", 1.43, 7.26, -3.39], ["Hf", -10.82, 14.47, -10.11], ["Hf", -10.73, 7.34, -7.84], ["Hf", -9.39, 12.61, -12.23], ["Hf", -15.32, 9.0, -1.08], ["Hf", -10.67, 18.07, -7.83], ["Hf", -10.84, 3.69, -5.53], ["Hf", -4.98, 11.7, -14.52], ["Hf", -15.52, 12.79, -3.47], ["Hf", -9.33, 9.17, -10.18], ["Hf", -1.4, 18.01, 1.11], ["Hf", -13.87, 3.64, -5.69], ["Hf", -7.61, 7.31, -12.36]]}, "notes_on_the_results": {"doubts": ["A cell changed its shape by 4%, which a film's surroundings might not allow."]}, "run_times": ["relaxations with the learned potential PET-MAD, and not DFT, 4 runs (192 atoms): 22 to 49 s each on 4 vCPUs (AMD EPYC, Intel Xeon).", "PBEsol relaxation, in VASP, 4 runs (192 atoms): 817 to 4,221 s each on 32 vCPUs (AMD EPYC, Intel Xeon).", "r²SCAN single point with optical matrix elements, in VASP, 6 runs (192 atoms): 1,688 to 4,755 s each on 32 vCPUs (AMD EPYC, Intel Xeon).", "PBEsol single point with optical matrix elements, in VASP, 6 runs (192 atoms): 2,002 to 2,609 s each on 32 vCPUs (AMD EPYC, Intel Xeon).", "LDA single point with optical matrix elements, in VASP, 6 runs (192 atoms): 1,183 to 3,395 s each on 32 vCPUs (AMD EPYC, Intel Xeon)."]}